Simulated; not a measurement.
{"formula": "V3Ni2Pd2As4", "space_group": "Pm", "property": "magnetic ground state among collinear orders", "method": {"name": "r²SCAN", "program": "dft", "known_error": "On metals of V to Ni other than oxides and halides in our tests, it told rightly whether a magnet has a net moment or is an antiferromagnet in 82 of 96, made strong magnets' net moments 14% too large on average, and gave moments to 13 of 22 that have no magnetic order. Its competing phases and elements may have used any of our builds. Put on one zero, their energies agreed within 0.13 meV per atom in nine of ten, but about one magnetic run in fifty ended in another state."}, "notes": ["The moments are spins alone, and a site's is that within a sphere whose radius is about 0.4 of its atom's shortest bond.", "A label such as V1 counts that element's sites, in the structure's order.", "The polarisation is averaged over about 0.1 eV.", "Moments that are too large can reverse the polarisation's sign, as they do in iron.", "In our tests r²SCAN made most magnetic metals' net moments too large, a few by over half. A weak moment can be several times too large, and even a large one may not be real."], "caution": "Some of these results are doubtful; see the notes after them.", "values": {"magnetic_order": "ferrimagnetic", "kind_of_order_is_decided_in_this_method": false, "net_moment_μB_per_formula_unit": 1.55, "magnetisation_T": 0.11, "site_moments_μB": {"V1": 1.59, "V2": -1.81, "V3": 1.85, "Ni1": -0.08, "Ni2": -0.08, "As2": -0.08}, "spin_polarisation_at_fermi_level_percent": 3, "list_of_orders": [{"order": "spins opposed in none of the V1–V2 pairs at 3.20 Å, none of the V2–V3 pairs at 3.36 Å and all of the V1–V3 pairs at 4.76 Å", "energy_meV_per_magnetic_atom": -22}, {"order": "spins opposed in half of the V1–V2 pairs at 3.20 Å, none of the V2–V3 pairs at 3.36 Å and all of the V1–V3 pairs at 4.76 Å", "energy_meV_per_magnetic_atom": -21}, {"order": "the ground state's order (spins opposed in all of the V1–V2 pairs at 3.20 Å, all of the V2–V3 pairs at 3.36 Å and none of the V1–V3 pairs at 4.76 Å)", "energy_meV_per_magnetic_atom": -21}, {"order": "parallel spins on V1, V2 and V3 with Ni2 opposed", "energy_meV_per_magnetic_atom": 0}]}, "structure": {"cell": {"a": 6.172, "b": 3.789, "c": 7.154, "beta": 90.04}, "sites": [["V", "1a", 0, 0, 0], ["V", "1a", 0.4942, 0, 0.1351], ["V", "1b", 0.562, 0.5, 0.5097], ["Ni", "1a", 0.4025, 0, 0.7695], ["Ni", "1b", 0.6526, 0.5, 0.88], ["Pd", "1a", 0.8831, 0, 0.3904], ["Pd", "1b", 0.1894, 0.5, 0.2535], ["As", "1a", 0.2851, 0, 0.4634], ["As", "1a", 0.7826, 0, 0.716], ["As", "1b", 0.2656, 0.5, 0.9133], ["As", "1b", 0.7729, 0.5, 0.1835]], "relaxed_in": "r²SCAN", "starting_structure": "a calculated one from the Open Quantum Materials Database"}, "ground_state": {"method": "r²SCAN", "program": "dft", "energy_above_hull_meV_per_atom": 46}, "notes_on_the_results": {"notes": ["By their coarse meshes of k-points, the list's energies can be several meV off.", "The magnetic order is undecided, since the lowest states are too close to rank with confidence. One of them has opposed spins and no net moment, and the values are for another. Spins are opposed in all of the V1–V2 pairs at 3.20 Å and in all at 3.27 Å.", "This is the lowest state found from 25 collinear starts. The list's distances and energies, per V, are from rougher runs with fewer k-points, on the structure relaxed from parallel spins. With the two compared states relaxed and with the full k-points, this state lies 31 meV per V below the state whose large V spins are parallel. The order that is lowest in the list has no final run to set against this one, so the pattern of the opposed spins is in doubt. The list leaves out further states, from −19.8 up."]}}